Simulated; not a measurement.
{"series": "CH2CH(O)CHCH*, on the clean faces of conductors", "what_changes": "the face", "about": "These values are gathered from the members' own records, and the series may have further members that aren't given here. A pair of members is compared in the methods that have both. The methods disagree on it if two put it in opposite orders, each by more than any stated margin, and it's otherwise too close to tell if one is within that margin. Signs are counted likewise. A percentage is null where the mean size is within the margin. Agreement between methods doesn't show that they're right.", "quantities": [{"quantity": "the energy of 4 CH4(g) + H2O(g) → CH2CH(O)CHCH* + 6.5 H2(g), in eV", "methods_and_checks": ["Plane-wave PAW DFT. rev-vdW-DF2 made the structures and vibrations, from starts that learned potentials proposed, and r²SCAN+rVV10, optB88-vdW and RPBE are single points on those structures. optB88-vdW is close kin to rev-vdW-DF2, so their agreement shows little, and RPBE has no dispersion, so it binds large fragments too weakly. A star marks what is adsorbed. Each fragment is alone in its cell on a clean face, where a film that grows is crowded and rough. Energies are electronic, with no zero-point energy unless they say so. Against 9 binding energies of H, O and small molecules on Ru, Rh and Ir, derived from measurements, the mean absolute error was 0.33 eV (29% of the mean size) in rev-vdW-DF2, 0.49 (43%) in r²SCAN+rVV10, 0.33 (29%) in optB88-vdW and 0.29 (25%) in RPBE. In rev-vdW-DF2, all of them were too strong. RPBE's error is mostly that of NH₃ and two alkanes, which it binds too weakly or not at all. In rev-vdW-DF2, 7 differences between them of over 0.2 eV (0.61 on average) were 25% off, and 100% had the right sign. So rev-vdW-DF2 missed our pass mark (0.2 eV and 25%, with differences under 50% off and 85% right in sign). Trends between faces are barely tested. No measured case had a halogen, a precursor or a large ligand, or was on Mo or a compound."], "members": [{"member": "Ir(111)", "rev-vdW-DF2": 3.77, "r²SCAN+rVV10": 3.98, "optB88-vdW": 3.84, "RPBE": 5.77}, {"member": "Mo(110)", "rev-vdW-DF2": 2.03, "r²SCAN+rVV10": 2.29, "optB88-vdW": 2.09, "RPBE": 4.1}], "agreement": {"margin": 0.05, "all methods but RPBE": {"on_each_member's_sign": {"agree": 2, "disagree": 0}, "on_each_pair's_order": {"agree": 1, "disagree": 0}}, "all methods": {"on_each_member's_sign": {"agree": 2, "disagree": 0}, "on_each_pair's_order": {"agree": 1, "disagree": 0}}, "r²SCAN+rVV10 against rev-vdW-DF2": {"on_each_member's_sign": {"agree": 2, "disagree": 0}, "on_each_pair's_order": {"agree": 1, "disagree": 0}, "mean_difference": 0.235, "mean_absolute_difference_as_percent_of_the_mean_size": 8.1, "mean_absolute_difference_in_changes_between_members_as_percent_of_their_mean_size": 2.9}, "optB88-vdW against rev-vdW-DF2": {"on_each_member's_sign": {"agree": 2, "disagree": 0}, "on_each_pair's_order": {"agree": 1, "disagree": 0}, "mean_difference": 0.065, "mean_absolute_difference_as_percent_of_the_mean_size": 2.2, "mean_absolute_difference_in_changes_between_members_as_percent_of_their_mean_size": 0.6}, "RPBE against rev-vdW-DF2": {"on_each_member's_sign": {"agree": 2, "disagree": 0}, "on_each_pair's_order": {"agree": 1, "disagree": 0}, "mean_difference": 2.03, "mean_absolute_difference_as_percent_of_the_mean_size": 70.2, "mean_absolute_difference_in_changes_between_members_as_percent_of_their_mean_size": 4.0}}}]}